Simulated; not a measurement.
{"material": "amorphous La₂Si₂O₇", "defect": "P in place of Si", "method": "These results are calculated by density functional theory, in the hybrid HSE06 unless a key names another functional. The film is modelled by 6 periodic cells, with no surface, which were chosen from 8 for a low energy, a wide gap and few dangling bonds. First the learned potential PET-MAD-S 1.6 quenched them from the melt at about 70 K/ps, with springs to keep hot anions from pairing. r²SCAN then aged each by keeping whichever of over 100 local disturbances lowered it, and r²SCAN+rVV10 relaxed it to zero stress. Plain r²SCAN then relaxed its atoms once more. Each site is a random Si atom of a cell. The film only relaxes about the defect, and isn't melted or annealed with it, so an impurity that was there during growth may be bonded otherwise. Our plane-wave PAW DFT code relaxed each charge at fixed volume and spin, first in r²SCAN (500 eV) from distorted starts and from the neighbouring charges' structures, and then in HSE06 (450 eV) from the best of those, at Γ. Spin–orbit coupling and zero-point motion are left out. Charged cells have Kumagai and Oba's correction, and vertical levels that of Gake et al., both in our own code, with the film's dielectric constants from perturbation theory in r²SCAN, at Γ in one to three of its cells.", "known_error": "In our tests, mostly on vacancies, H and main-group guests in oxides and nitrides, a site's thermodynamic level in HSE06 moved by 0.05 eV in VASP at the same structures (root mean square), by 0.2 in a cell four times as large, and by 0.2 with 60% more starts, which moved a mean of six sites by 0.1. Most hardly moved, and a few by 1 eV or more. Those starts moved HSE06's vertical levels by 0.4 eV, and formation energies in both HSE06 and r²SCAN by 0.2, apart from two sites in Si₃N₄. Where we compared them, HSE06's gaps of such cells lay from about 1.5 eV under measured ones (SiO₂ and AlN) to about 1 over (Nb₂O₅), so whether a level near an edge is in a real film's gap isn't settled.", "check_against_measurements": "In HSE06, eleven vertical levels in amorphous oxides were 0.9 eV from measured absorption, photoemission and detrapping energies (root mean square), which misses our bar of 0.6, though an absorption also has the attraction that these leave out. The error in a change was 1.2 eV, against 2.1 for predicting none. HSE06's thermodynamic levels in two silicate glasses failed against redox potentials in melts: under 80% of pairs were in order, and changes were worse than predicting none. A melt compensates each charge and these cells don't, and the errors follow the defect's charge, by about 1 eV for each unit.", "definitions": "A level is the Fermi level at which two relaxed charges are equal in energy, whatever barrier lies between them. A vertical level keeps the atoms of its first charge, and has no attraction between electron and hole. Each method's edges are its own highest filled and lowest empty levels of the same cell with nothing added. They can be tail states, and they and the film's own traps can lie on the miscoordinated atoms that a fast quench leaves. U is the level at which a charge gains an electron less that at which it loses one. It is given only at sites where every carrier is on or beside the defect, and the spin on the P changes in both steps with no bond between anions made or broken, so its mean needn't be the difference of the mean levels. A carrier counts as spread if under about half of it lies in a sphere of 15 atoms' volume. So small a cell can't hold a shallow, hydrogen-like state. A state with no unpaired electron is spin-restricted. Each method has its own state of each charge, which is the lowest that it found, except that one with a spread carrier has to be 0.7 eV lower to count, and one with a carrier trapped elsewhere 0.5 eV. Charges that weren't tried can be lower, as the film itself can trap further carriers. A bond is any contact within 0.45 Å of the covalent radii's sum that no third atom bridges at over 80°. Formation energies have the Fermi level at the method's own valence edge, and exchange atoms with black P and Si. They leave out what the glass itself gained, where undoing the defect shows a gain. If the P held all the change, its formal valence would be the charge plus 4. An atom's spin or share is that in its Voronoi cell.", "charges_tried": ["+1", "0", "−1"], "site": "3 of 6", "place_angstrom": [0.5, 2.51, 0.08], "bonds_of_the_Si_that_was_there_in_r2scan": "O at 1.61, O at 1.61, O at 1.62, O at 1.65 Å", "the_host_cells_atoms_by_number_of_bonds_in_r2scan": {"La": {"6": 5, "7": 5, "8": 8, "9": 2}, "O": {"2": 6, "3": 41, "4": 23}, "Si": {"4": 20}}, "structure_before_relaxing_made_from_the_r2scan_host": {"lattice_angstrom": [[11.81, 0.289, 0.08], [0.31, 12.136, 0.123], [0.08, 0.119, 11.095]], "positions_angstrom": {"La1": [2.9, 0.61, 9.01], "La2": [9.07, 11.28, 7.89], "La3": [2.31, 6.81, 6.13], "La4": [4.66, 9.2, 4.37], "La5": [11.25, 7.56, 8.66], "La6": [0.6, 5.82, 1.47], "La7": [6.81, 10.69, 10.8], "La8": [9.57, 10.45, 2.65], "La9": [7.9, 5.48, 3.85], "La10": [0.97, 10.53, 6.26], "La11": [8.56, 6.99, 11.6], "La12": [9.14, 1.71, 4.58], "La13": [5.06, 5.18, 8.79], "La14": [9.19, 1.2, 11.03], "La15": [0.87, 11.96, 1.95], "La16": [0.75, 3.51, 7.18], "La17": [2.43, 9.13, 9.3], "La18": [5.68, 0.38, 2.59], "La19": [8.43, 3.97, 7.58], "La20": [3.41, 3.12, 1.04], "O21": [3.61, 7.03, 4.22], "O22": [7.1, 0.71, 9.63], "O23": [8.94, 7.86, 9.38], "O24": [3.94, 8.6, 0.26], "O25": [1.64, 11.87, 4.22], "O26": [6.65, 7.6, 4.76], "O27": [5.0, 1.09, 6.69], "O28": [6.82, 0.6, 4.6], "O29": [8.92, 9.14, 4.76], "O30": [3.34, 6.92, 8.65], "O31": [2.51, 10.79, 0.04], "O32": [4.67, 9.29, 6.69], "O33": [6.91, 8.97, 8.21], "O34": [2.03, 9.01, 4.79], "O35": [6.86, 9.89, 3.4], "O36": [3.17, 5.23, 2.19], "O37": [11.98, 10.16, 3.12], "O38": [2.94, 4.69, 10.07], "O39": [4.77, 1.83, 10.42], "O40": [10.56, 5.8, 10.9], "O41": [9.24, 3.58, 9.91], "O42": [4.37, 11.6, 4.32], "O43": [10.91, 11.25, 0.69], "O44": [5.34, 5.19, 3.84], "O45": [10.7, 5.78, 3.21], "O46": [1.29, 7.5, 2.7], "O47": [10.44, 9.49, 6.88], "O48": [10.03, 0.85, 8.82], "O49": [5.5, 2.84, 2.14], "O50": [9.65, 4.89, 5.37], "O51": [5.05, 7.22, 2.17], "O52": [1.03, 3.55, 1.19], "O53": [6.73, 11.1, 6.85], "O54": [10.39, 2.67, 6.82], "O55": [5.1, 10.7, 8.98], "O56": [7.32, 4.92, 1.54], "O57": [7.09, 2.51, 0.25], "O58": [8.72, 7.52, 6.82], "O59": [2.34, 10.97, 8.01], "O60": [1.3, 5.56, 8.09], "O61": [6.45, 3.23, 8.85], "O62": [10.83, 12.27, 6.54], "O63": [1.3, 6.91, 10.31], "O64": [0.58, 4.98, 5.29], "O65": [9.18, 10.7, 10.1], "O66": [11.88, 3.7, 9.9], "O67": [11.14, 1.9, 0.81], "O68": [4.91, 10.83, 1.3], "O69": [2.7, 1.45, 5.34], "O70": [0.65, 1.19, 7.76], "O71": [4.4, 5.44, 6.44], "O72": [7.17, 6.17, 8.38], "O73": [11.66, 9.65, 9.78], "O74": [9.96, 8.83, 0.77], "O75": [7.87, 11.76, 1.43], "O76": [10.86, 7.32, 5.41], "O77": [6.65, 8.42, 11.42], "O78": [1.23, 8.38, 7.42], "O79": [2.95, 1.18, 2.58], "O80": [3.14, 2.72, 7.54], "O81": [4.57, 3.16, 5.2], "O82": [2.78, 9.71, 2.43], "O83": [7.78, 1.22, 6.79], "O84": [5.24, 6.3, 10.8], "O85": [10.06, 0.36, 3.17], "O86": [8.05, 2.83, 2.81], "O87": [6.83, 4.41, 5.77], "O88": [8.32, 7.65, 2.77], "O89": [1.84, 1.67, 10.84], "O90": [10.46, 5.19, 8.32], "Si91": [5.71, 10.0, 7.66], "Si92": [2.77, 0.45, 4.03], "Si93": [7.58, 8.55, 3.9], "Si94": [3.86, 2.16, 6.22], "Si95": [6.98, 3.34, 1.68], "Si96": [10.54, 10.11, 10.84], "Si97": [2.23, 5.96, 9.38], "Si98": [3.55, 10.04, 1.01], "Si99": [6.31, 2.08, 9.98], "Si100": [10.89, 1.29, 7.54], "Si101": [7.85, 7.6, 8.21], "Si102": [5.18, 7.51, 0.56], "Si103": [10.47, 4.58, 9.84], "Si104": [1.49, 8.96, 3.25], "Si105": [4.2, 6.11, 3.05], "Si106": [10.94, 5.74, 4.8], "Si107": [9.76, 8.39, 5.94], "Si108": [5.27, 4.61, 5.38], "Si109": [6.45, 0.54, 6.17], "P110": [0.5, 2.51, 0.08]}}, "gap_in_hse06_ev": 5.94, "gap_in_r2scan_ev": 4.68, "levels": [{"charges": "+1/0", "above_valence_edge_in_hse06_ev": 5.08, "below_conduction_edge_in_hse06_ev": 0.86, "above_valence_edge_in_r2scan_ev": 4.17, "notes_on_hse06": ["Here a carrier lies mainly on the film's atoms beyond the defect's first neighbours at charge 0, in a trap that the film has anyway or that the defect made."]}, {"charges": "0/−1", "above_valence_edge_in_hse06_ev": 4.44, "below_conduction_edge_in_hse06_ev": 1.5, "above_valence_edge_in_r2scan_ev": 3.45, "notes_on_hse06": ["Here a carrier lies mainly on the film's atoms beyond the defect's first neighbours at charge 0, in a trap that the film has anyway or that the defect made."]}, {"charges": "+1/−1", "above_valence_edge_in_hse06_ev": 4.76, "below_conduction_edge_in_hse06_ev": 1.18, "above_valence_edge_in_r2scan_ev": 3.81}], "vertical_levels": [{"from_charge": "−1", "to_charge": "0", "above_valence_edge_in_hse06_ev": 0.98, "below_conduction_edge_in_hse06_ev": 4.96}], "states_in_hse06": [{"charge": "+1", "unpaired_electrons": 0, "lowest_of_the_charges_tried_at_fermi_levels": "below 4.76 eV", "formation_energy_in_r2scan_ev": -0.94, "correction_included_in_hse06_ev": 0.14, "bonds_of_the_added_P": "O at 1.51, O at 1.52, O at 1.52, O at 1.57 Å", "unpaired_electrons_tried_in_either_method": [0], "starts": {"HSE06": 1, "r²SCAN": 7}, "largest_force_ev_per_angstrom": 0.037, "relaxed_positions_of_atoms_that_moved_over_0.15_angstrom": {"O46": [1.34, 7.59, 2.5], "O74": [9.83, 8.89, 0.8]}}, {"charge": "0", "unpaired_electrons": 1, "carriers": "some trapped elsewhere in the film", "formation_energy_in_r2scan_ev": 3.23, "bonds_of_the_added_P": "O at 1.51, O at 1.52, O at 1.52, O at 1.56 Å", "atoms_with_most_spin": [{"atom": "La12", "spin": 0.36, "from_the_added_atom_angstrom": 5.7, "bonds": "O at 2.22, O at 2.46, O at 2.58, O at 2.59, O at 2.75, O at 2.89 Å"}, {"atom": "La8", "spin": 0.14, "from_the_added_atom_angstrom": 6.0, "bonds": "O at 2.34, O at 2.45, O at 2.52, O at 2.53, O at 2.54, O at 2.54, O at 2.72 Å"}], "other_minima": [{"uncorrected_energy_over_this_in_hse06_ev": 1.22, "unpaired_electrons": 1, "carriers": "on or beside the defect"}], "unpaired_electrons_tried_in_either_method": [1], "starts": {"HSE06": 2, "r²SCAN": 14}, "largest_force_ev_per_angstrom": 0.009, "relaxed_positions_of_atoms_that_moved_over_0.15_angstrom": {"La9": [8.06, 5.23, 3.81], "La12": [9.09, 1.48, 4.6], "O28": [6.62, 0.72, 4.6], "O29": [8.99, 8.92, 4.62], "O35": [6.95, 9.78, 3.31], "O40": [10.49, 5.73, 11.03], "O46": [1.31, 7.58, 2.52], "O50": [9.75, 4.97, 5.5], "O67": [11.26, 1.89, 0.59], "O73": [11.58, 9.52, 9.88], "O74": [9.76, 8.85, 0.84], "O76": [10.99, 7.33, 5.5], "O85": [10.18, 0.48, 2.94], "O88": [8.18, 7.36, 2.77], "O89": [1.86, 1.83, 10.71], "Si93": [7.57, 8.4, 3.86]}}, {"charge": "−1", "unpaired_electrons": 0, "carriers": "on or beside the defect", "lowest_of_the_charges_tried_at_fermi_levels": "above 4.76 eV", "formation_energy_in_r2scan_ev": 6.67, "correction_included_in_hse06_ev": 0.11, "bonds_of_the_added_P": "O at 1.57, O at 1.59, O at 1.72 Å", "other_minima": [{"uncorrected_energy_over_this_in_hse06_ev": 0.08, "unpaired_electrons": 0}], "unpaired_electrons_tried_in_either_method": [0, 2], "starts": {"HSE06": 2, "r²SCAN": 20}, "largest_force_ev_per_angstrom": 0.025, "relaxed_positions_of_atoms_that_moved_over_0.15_angstrom": {"La1": [2.63, 0.83, 9.07], "La5": [11.31, 7.76, 8.82], "La6": [0.87, 5.86, 1.39], "La7": [6.91, 10.53, 10.8], "La8": [9.76, 10.26, 2.71], "La9": [7.89, 5.62, 3.92], "La12": [8.94, 1.65, 4.54], "La13": [4.99, 5.01, 8.86], "La14": [9.08, 1.13, 11.25], "La15": [1.22, 12.03, 1.71], "La16": [0.64, 3.64, 7.02], "La17": [2.71, 9.23, 9.11], "La19": [8.48, 4.11, 7.69], "La20": [3.18, 2.94, 1.0], "O22": [6.85, 0.65, 9.74], "O27": [4.88, 1.11, 6.86], "O28": [6.52, 0.77, 4.66], "O29": [8.8, 9.17, 4.88], "O31": [2.57, 10.63, -0.03], "O33": [7.03, 8.97, 8.07], "O35": [6.73, 9.91, 3.48], "O37": [12.1, 10.2, 2.97], "O38": [2.68, 4.77, 10.19], "O39": [4.67, 2.29, 10.16], "O40": [10.89, 6.01, 10.88], "O41": [8.71, 4.89, 10.07], "O45": [10.93, 6.12, 3.08], "O46": [1.5, 7.61, 2.48], "O48": [9.65, 1.42, 8.92], "O49": [5.4, 2.71, 1.94], "O50": [9.8, 5.14, 5.26], "O51": [5.08, 7.06, 2.16], "O52": [0.65, 3.39, 1.63], "O54": [10.33, 2.67, 6.64], "O55": [5.11, 10.44, 9.04], "O56": [7.41, 4.7, 1.81], "O57": [7.09, 2.65, 0.02], "O58": [8.83, 7.39, 6.84], "O59": [2.25, 11.12, 7.94], "O60": [1.18, 5.66, 8.1], "O61": [6.58, 3.17, 8.64], "O62": [10.99, 12.27, 7.06], "O63": [1.41, 7.16, 10.24], "O64": [0.68, 5.24, 5.22], "O65": [9.25, 10.88, 10.06], "O66": [10.62, 3.37, 11.18], "O67": [10.87, 1.68, 1.9], "O68": [4.98, 10.82, 1.16], "O70": [0.46, 1.58, 8.15], "O72": [7.0, 6.19, 8.19], "O73": [11.69, 9.83, 9.73], "O74": [9.96, 8.87, 0.6], "O75": [7.96, 11.55, 1.43], "O76": [10.92, 7.57, 5.31], "O77": [6.7, 8.25, 11.42], "O80": [3.0, 2.85, 7.47], "O82": [2.94, 9.77, 2.42], "O85": [9.53, -0.25, 4.1], "O86": [7.89, 2.15, 2.41], "O88": [8.34, 7.8, 2.78], "O89": [1.97, 1.4, 11.08], "O90": [10.76, 4.48, 8.67], "Si95": [6.91, 3.17, 1.6], "Si99": [6.25, 2.15, 9.86], "Si100": [10.76, 1.53, 7.76], "Si103": [10.29, 4.66, 10.2], "Si106": [11.06, 6.01, 4.67], "Si109": [6.28, 0.55, 6.22], "P110": [-0.86, 2.97, 1.67]}}]}